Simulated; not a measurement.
{"formula": "C13H19N3O2", "space_group": "P2_1", "property": "effective masses", "method": {"name": "r²SCAN+rVV10 without spin–orbit coupling or phonons, as the bare bands' conductivity masses, averaged over each edge's carriers at 300 K", "program": "The DFT code and BoltzTraP2 26.3.1"}, "notes": ["A carrier's mass is the harmonic mean over directions.", "The distance to the next band is the least at one k-point, among the states within 0.1 eV of the edge.", "A density-of-states mass gives the effective density of states at 300 K, and can lie under the conductivity mass where a band isn't parabolic.", "Values are capped at 50 mₑ. A heavier mass is only rough, and the interpolation's noise can make it far too light.", "Coordinates of k are in the reciprocal axes of the conventional cell.", "The remaining notes are on the crystal's structure and ground state.", "In a crystal of molecules, the gap in r²SCAN+rVV10 was typically 35 to 45% narrower than by G₀W₀ in our tests."], "values": {"electron_mass_mₑ": 22, "electron_masses_by_direction_mₑ": {"along b": 11, "at 3° from a": 26, "at 3° from the normal to the ab plane": "over 50"}, "electron_density_of_states_mass_mₑ": 13, "effective_density_of_conduction_states_at_300_K_per_cm3": 1.2e+21, "conduction_bottom_at": "zone-boundary point k = (0, 0, 0.5)", "distance_to_the_next_conduction_band_eV": 0.0, "hole_mass_mₑ": 21, "hole_masses_by_direction_mₑ": {"along b": 13, "along a": 16, "normal to the ab plane": "over 50"}, "hole_density_of_states_mass_mₑ": 13, "effective_density_of_valence_states_at_300_K_per_cm3": 1.1e+21, "valence_top_at": "zone-boundary point k = (0.5, 0, 0)", "distance_to_the_next_valence_band_eV": 0.0}, "structure": {"cell": {"a": 6.093, "b": 11.367, "c": 9.276, "beta": 106.13}, "sites": [["C", "2a", 0.0134, 0, 0.2083], ["C", "2a", 0.0265, 0.2112, 0.1384], ["C", "2a", 0.0781, 0.0992, 0.1225], ["C", "2a", 0.1082, 0.1066, 0.62], ["C", "2a", 0.085, 0.7527, 0.746], ["C", "2a", 0.0871, 0.64, 0.3154], ["C", "2a", 0.1322, 0.6575, 0.6423], ["C", "2a", 0.1609, 0.5349, 0.7098], ["C", "2a", 0.3172, 0.6231, 0.4319], ["C", "2a", 0.3274, 0.6913, 0.5755], ["C", "2a", 0.3501, 0.437, 0.9255], ["C", "2a", 0.4415, 0.4801, 0.0855], ["C", "2a", 0.4703, 0.3276, 0.8922], ["H", "2a", 0.0706, 0.2792, 0.0693], ["H", "2a", 0.1089, 0.0114, 0.6025], ["H", "2a", 0.077, 0.5855, 0.2166], ["H", "2a", 0.0661, 0.7319, 0.2778], ["H", "2a", 0.1645, 0.9571, 0.2816], ["H", "2a", 0.1676, 0.0745, 0.0409], ["H", "2a", 0.1635, 0.4689, 0.6239], ["H", "2a", 0.2732, 0.1315, 0.6946], ["H", "2a", 0.236, 0.8058, 0.797], ["H", "2a", 0.3139, 0.7858, 0.5501], ["H", "2a", 0.3469, 0.5291, 0.4556], ["H", "2a", 0.3565, 0.5619, 0.0995], ["H", "2a", 0.3455, 0.8425, 0.0799], ["H", "2a", 0.3749, 0.996, 0.8892], ["H", "2a", 0.4071, 0.3066, 0.773], ["H", "2a", 0.411, 0.4149, 0.1642], ["H", "2a", 0.4385, 0.2532, 0.9584], ["H", "2a", 0.454, 0.6543, 0.3871], ["H", "2a", 0.4902, 0.6777, 0.6605], ["O", "2a", 0.1097, 0.4113, 0.8924], ["O", "2a", 0.3699, 0.5306, 0.8271], ["N", "2a", 0.088, 0.3298, 0.3603], ["N", "2a", 0.0876, 0.1634, 0.4762], ["N", "2a", 0.1744, 0.2731, 0.4784]], "relaxed_in": "r²SCAN+rVV10", "starting_structure": "a measured one from the Crystallography Open Database"}, "ground_state": {"method": "r²SCAN+rVV10", "program": "dft", "energy_above_hull_meV_per_atom": 222, "magnetic_order": "none"}, "notes_on_the_results": {"notes": ["Electrons, whose edge lies at the zone-boundary point k = (0, 0, 0.5): 10.9 mₑ along b, 25.7 at 3° from a and 150 at 3° from the normal to the ab plane, with a harmonic mean of 21.8. Their density-of-states mass, with all bands and valleys, is 13.5 mₑ. At the edge's own wavevector, the next band lies 0.06 eV higher. Among the states within 0.1 eV of the edge, that vertical distance falls to zero.", "Holes, whose edge lies at the zone-boundary point k = (0.5, 0, 0): 13.1 mₑ along b, 15.8 along a and 160 normal to the ab plane, with a harmonic mean of 20.5. Their density-of-states mass, with all bands and valleys, is 12.6 mₑ. At the edge's own wavevector, the next band lies 0.08 eV lower. Among the states within 0.1 eV of the edge, that vertical distance falls to zero.", "The interpolation failed our checks on a uniform k-mesh of 90 points, so these masses are from one of 240, with any finer points near the band edges.", "The remaining notes are on the crystal's structure and ground state.", "Its volume ends 6% smaller than in the measured structure from which it began. The calculation leaves out thermal and zero-point expansion."], "on_the_method": {"known_error": "We have no test on crystals of molecules or on bands as narrow as its electrons' and holes', whose masses depend strongly on the functional, and whose real carriers often hop as small polarons."}}, "run_times": {"this_property": ["r²SCAN+rVV10 single point with band energies, 11 runs (74 atoms, 20 k-points): from 7 s (bands at 1 k-point) to 4.9 min (bands at 320 k-points) on 16 vCPUs, summing to 25 min.", "BoltzTraP2, band interpolation and Boltzmann transport, 2 runs (74 atoms, 6 bands): 3 s (145 irreducible k-points) and 7 s (944 irreducible k-points) on 4 vCPUs (AMD EPYC).", "Together these used 6.6 vCPU-hours."]}}